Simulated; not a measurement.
{"fragment": "H", "formula": "H", "covered_by": "I*, 10 in the cell, or 6.3 a nm²", "face": "PtSi(011)", "about": "Part of a network of reactions for the thermal atomic layer deposition of PtSi on itself. The slab was cut from the crystal at rev-vdW-DF2's lattice (a = 5.657, b = 3.626, c = 5.967 Å), and is 8.2 Å thick, with its lowest 50% of atoms held and Si outermost. In rev-vdW-DF2 it had the lowest surface energy of 37 endings of 9 low-index faces that aren't polar, each in its smallest cell, at chemical potentials midway between those of the film's equilibria with its two neighbouring solids. In rev-vdW-DF2's tests of this slab with Cl, CO and an adatom, a finer k-mesh than the energies' moved an energy of adsorption by up to 0.02 eV (1.4%), and more held layers by 0.11 eV (9.7%), where the percentages are of those energies' mean size.", "method": "Plane-wave PAW DFT in our DFT code. rev-vdW-DF2 made the structures and vibrations, from starts that learned potentials proposed, and r²SCAN+rVV10, optB88-vdW and RPBE are single points on those structures. optB88-vdW is close kin to rev-vdW-DF2, so their agreement shows little. RPBE has no dispersion, so it binds large fragments too weakly, to the slab and to each other. A star marks what is adsorbed. Energies are electronic, with no zero-point energy unless they say so. PET-MAD ran with D3 dispersion. The slab is Pt48Si48, with its lowest 48 atoms held, in a cell of 1.58 nm² by 25 Å, with a dipole correction. Its k-mesh is 2×2 shifted for structures and 2×2 shifted for energies, which are extrapolated from a Gaussian smearing of 0.2 eV. Each energy had a search for lower electronic states. rev-vdW-DF2's also tested for a magnet, and the other methods have spin only where it found one. In a bond or a structure the slab's atoms are marked (s) and the layer's (l), and z is from the slab's highest atom under the layer alone. Atoms count as bonded within 1.22 times the sum of their covalent radii plus 0.1 Å, and hollows of different stacking aren't told apart. Wavenumbers are with the slab held still, so by the reduced mass the stretch of a bond to one of its atoms is too low, by up to about half where that atom is much the lighter. The layer is held still too, so the stretch of a heavy atom's bond to one of its light atoms can be several times too low. The layer's copies are spectators, and whatever the equation names is added to them. Every structure has that same count, which stay whole on the slab but are arranged anew, and its energy is taken against the layer alone, as its own search arranged it, which needn't be the lowest way. What is added can squeeze the spectators into the rest of a small cell, which can cost more than on a wide face at this coverage. Only a metal atom that is added, bare or in a complex, may bond to spectators, and not if one of its ligands is their like. Any other bond to one counts as another species, and so as another step. Whether such a layer would form, or last at a process's temperature, isn't tested here.", "the_layer_alone_in_rev-vdW-DF2": {"copies_by_their_bonds": {"I to 1 Si": 8, "I to 2 Pt and 1 Si": 2}}, "known_errors": ["Against 9 binding energies of H, O and small molecules on Ru, Rh and Ir, derived from measurements, the mean absolute error was 0.33 eV (29% of the mean size) in rev-vdW-DF2, 0.49 (43%) in r²SCAN+rVV10, 0.33 (29%) in optB88-vdW and 0.29 (25%) in RPBE. In rev-vdW-DF2, all of them were too strong. RPBE's error is mostly that of NH₃ and two alkanes, which it binds too weakly or not at all. In rev-vdW-DF2, 7 differences between them of over 0.2 eV (0.61 on average) were 25% off, and 100% had the right sign. So rev-vdW-DF2 missed our pass mark (0.2 eV and 25%, with differences under 50% off and 85% right in sign). Trends between faces are barely tested. No measured case had a halogen, a precursor or a large ligand, or was on Mo or a compound.", "That check is of clean faces. Among spectators only two values were checked, water's binding among O on Ru and CO's barrier to burning among O on Rh (with 0.44 of a layer, against the measured 0.5), and the mean absolute error was 0.18 eV (20% of the mean size) in rev-vdW-DF2, 0.33 (37%) in r²SCAN+rVV10, 0.18 (21%) in optB88-vdW and 0.27 (30%) in RPBE. These are too few for a pass.", "A lower arrangement may exist. A fragment that is no step's reactant has seldom had such a start.", "Of 161 random states and tops on covered faces, a search twice as long from another seed found one lower by over 0.1 eV for 29 (18%), by 1.12 eV at most, and only a higher one for 25. It found one for 1 of the 2 that had none.", "In 14 random cases with no spin in the narrower cells, VASP's r²SCAN+rVV10 gave the saddles' heights over their two ends within 0.008 eV of this program's on average (1.0% of their mean size), and 0.04 eV at worst."], "search": "The learned potential PET-MAD relaxed 116 starts, and then 64 changes to the lowest. Some were set aside, as a spectator rose out of contact with the slab (3 starts); it bonded to a spectator (1 start). Another learned potential relaxed the lowest again. DFT relaxed 5 of the proposed structures.", "reaction": "0.5 H2(g) → H*", "its_energy_eV": {"covered": {"rev-vdW-DF2": 0.06, "r²SCAN+rVV10": 0.01, "optB88-vdW": 0.09, "RPBE": 0.23, "range": "0.22 eV, of values near zero (0.08 eV without RPBE)", "signs": "too near zero to tell"}, "clean": {"rev-vdW-DF2": -0.64, "r²SCAN+rVV10": -0.82, "optB88-vdW": -0.64, "RPBE": -0.59}}, "rise_from_the_clean_face_eV": {"rev-vdW-DF2": 0.7, "r²SCAN+rVV10": 0.83, "optB88-vdW": 0.72, "RPBE": 0.82, "range": "0.13 eV, 17% of their mean size (0.13 eV without RPBE)", "signs": "agree"}, "in_rev-vdW-DF2": {"bonded": "H to 1 Pt", "bonded_on_the_clean_face": "H to 1 Si", "bonds_to_the_slab_Å": {"H1–Pt(s)": [1.61]}, "bader_charge_e": -0.02, "work_function_eV": {"the_layer_alone": 4.95, "with_it": 4.94}, "wavenumbers_cm-1": "481 581 2011", "to_the_nearest_spectators_Å": ["H1–I(l) 2.86", "H1–I(l) 3.28", "H1–I(l) 3.48"], "structure_Å": "H1 0.00 0.00 0.36; Pt(s) -0.29 0.75 -1.04; I(l) 1.37 -2.00 1.88; I(l) 1.61 2.12 2.28; I(l) -2.98 0.58 2.08"}, "notes_on_the_results": {"doubts": ["H*, with the layer, moves an atom of the slab by about 0.93 Å, so it doesn't simply lie on the face as that was cut."]}, "run_times": ["a search for a fragment's layers with the learned potential PET-MAD (116 atoms): 3,617 s on 16 vCPUs (AMD EPYC).", "anneals by molecular dynamics, and relaxations with a learned potential, and not DFT (106 atoms): 83 s on one shared H100.", "relaxations with a learned potential, and not DFT, 2 runs (106 to 107 atoms): 2 s each on one shared H100.", "rev-vdW-DF2 relaxation of a slab in our DFT code, 10 runs (106 to 107 atoms): 106 to 276 s each on 16 vCPUs (AMD EPYC, Intel Xeon).", "rev-vdW-DF2 single point on a slab in our DFT code, with a search for lower electronic states, 3 runs (106 to 107 atoms): 55 to 447 s each on 16 vCPUs (AMD EPYC).", "a search for a fragment's poses with the learned potential PET-MAD (97 atoms): 71 s on 16 vCPUs (AMD EPYC).", "a search for a fragment's poses among spectators with the learned potential PET-MAD (107 atoms): 583 s on 16 vCPUs (AMD EPYC).", "r²SCAN+rVV10 single point on a slab in our DFT code, with a search for lower electronic states, 2 runs (106 to 107 atoms): 216 to 303 s each on 16 vCPUs (AMD EPYC).", "optB88-vdW single point on a slab in our DFT code, with a search for lower electronic states, 2 runs (106 to 107 atoms): 67 to 168 s each on 16 vCPUs (Intel Xeon).", "RPBE single point on a slab in our DFT code, with a search for lower electronic states, 2 runs (106 to 107 atoms): 31 to 63 s each on 16 vCPUs (AMD EPYC).", "rev-vdW-DF2 force constants of an adsorbate by finite differences in our DFT code (107 atoms): 149 s on 16 vCPUs (AMD EPYC)."]}